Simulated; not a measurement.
{"property": "adsorption energy", "adsorbate": "C4F6", "adsorbate_name": "hexafluorobutadiene", "adsorbate_formula": "C4F6", "surface": "bare Cu(100)", "series": ["Adsorption of the fluorocarbons on bare Cu(100), changing the carbon frame"], "definition": "The energy of the slab with one adsorbate, less those of the relaxed clean slab and the free adsorbate, so that a negative one means binding. It has no zero-point, thermal or spin–orbit term.", "method": "Plane-wave PAW DFT, with a dipole correction and Gaussian smearing of 0.2 eV, extrapolated to none. r²SCAN+rVV10 relaxed the slabs at a cutoff of 570 eV with a shifted 2×2 mesh, and their energies are single points with a shifted 4×4 mesh. rev-vdW-DF2 and vdW-DF2 each relaxed the lowest structure and its references again, with no search of its own (so a looser form may be lower in it) and with the slab scaled to its own lattice, at 510 eV (570 for vdW-DF2). The free adsorbate is in a box, at Γ with 0.01 eV of smearing, relaxed from a conformer that the learned potential OrbMol chose. The DFT code's cutoffs are the middle of a smooth edge, and its single points have its search for lower electronic states. The slab's runs have no spin.", "slab": "The slab was cut from the bulk crystal, with 4 atomic layers. The lowest 2 are held at the bulk's places. Its cell has 64 Cu, and one adsorbate on one side, which is 0.99 per nm².", "search": "The learned potential PET-MAD with D3 and another learned potential proposed poses from 240 starts and 58 further moves. DFT took a few steps in 7 trials, and went on to relax 3. The search was for the whole molecule, and didn't look for its reactions, whose products may lie much lower. Starts were put in contact, so a barrier may lie between the gas and a structure here.", "known_errors": "Against 16 measured energies of NH₃ and small organic molecules on Cu, Ag, Au and Pt, r²SCAN+rVV10 failed our check. It missed them by 0.22 eV on average (31% of their mean), always binding too strongly, and changes between like cases by 0.22 eV (42%). The other methods' errors in the energies were 11% in rev-vdW-DF2, 34% in vdW-DF2 and 55% in RPBE (4 cases). None of those adsorbates had F. Against the RPA on its own structures, on Cu, Ru, Mo and TiN, r²SCAN+rVV10 bound molecules more strongly by 0.42 eV on average (44%, in 38 cases), and atoms and radicals by 0.45 eV (12%, in 17). rev-vdW-DF2 did so by 21% and 13%. In 70 random cases, two searches that were at least as thorough as this one differed by over 0.05 eV in five (by up to 1.2 eV, or about 50%), and in a sixth only one of them found a minimum with the molecule whole. So a lower structure is missed in a few per cent or more. In 25 cases, 1.3 to 2 times the area moved the energy by 0.02 eV on average (1%), and 0.19 at most. On ten metallic faces two more held layers moved CO's and O's energies by 0.06 eV on average (2%), and by 0.13 at most.", "adsorption_energy_eV": {"r²SCAN+rVV10": -1.26, "rev-vdW-DF2": -0.69, "vdW-DF2": -0.33}, "agreement": "The 3 functionals agree on the sign. They span 0.93 eV, or 74% of r²SCAN+rVV10's value.", "log10_of_the_desorption_rate_per_s": {"about": "Only an estimate, which takes the binding energy for the barrier. Its prefactor of 1e16 per second is assumed, and could be off by two or three powers of ten. Each 0.1 eV of error in the energy is about another, and r²SCAN+rVV10 mostly binds too strongly, so the true rate is probably higher, and may lie outside the range. A reaction may come first.", "150 °C": {"r²SCAN+rVV10": 1, "range_over_the_functionals": [1, 12]}, "300 °C": {"r²SCAN+rVV10": 5, "range_over_the_functionals": [5, 13]}}, "in_r²SCAN+rVV10": {"geometry": {"about": "A bond here is a distance within 0.4 Å of the sum of two covalent radii, or 0.3 Å with H.", "binding": "4 of its C are each bonded to 1 Cu of the surface; 1 of its F is bonded to 1 Cu of the surface.", "bonds_to_the_surface": {"adsorbate C (which had bonds to 1 C and 2 F) to surface Cu": {"ang": [1.97, 1.98], "bond_index_ICOBI": [0.4, 0.41]}, "adsorbate C (which had bonds to 2 C and 1 F) to surface Cu": {"ang": [2.3, 2.38], "bond_index_ICOBI": [0.12, 0.1]}, "adsorbate F (which had bonds to 1 C) to surface Cu": {"ang": [2.23], "bond_index_ICOBI": [0.06]}}, "height_of_its_lowest_C_over_the_outermost_Cu_ang": 1.95, "its_most_changed_bonds_free_and_adsorbed_ang": {"C–C": [[1.333, 1.507], [1.333, 1.492], [1.437, 1.371]], "C–F": [[1.308, 1.43], [1.312, 1.408], [1.309, 1.365], [1.312, 1.366]]}, "largest_move_in_the_slab_but_for_H_ang": {"Cu": 0.13}, "shortest_distance_to_its_periodic_images_ang": 5.57}, "parts_of_the_energy_eV": {"straining_the_slab": 0.1, "straining_the_adsorbate": 3.64, "between_its_periodic_images_without_the_slab": 0.0, "joining_the_two_in_those_shapes": -5.0}, "rVV10's_term_within_the_whole_eV": -0.59, "bader_charges_e": {"net_on_the_adsorbate's_atoms": -0.95, "at_its_closest_bonds_before_and_after": {"adsorbate C (which had bonds to 1 C and 2 F)": [1.26, 0.98], "adsorbate C (which had bonds to 2 C and 1 F)": [0.72, 0.53], "adsorbate F (which had bonds to 1 C)": [-0.66, -0.66], "surface Cu": [-0.02, 0.12]}}, "dipole_of_the_free_adsorbate_debye": 1.0, "work_function_clean_and_covered_eV": [4.66, 5.23], "d_band_centre_of_the_clean_site_from_the_fermi_level_eV": {"Cu": -2.5}, "other_relaxed_structures": [{"binding": "4 of its C are each bonded to 1 Cu of the surface.", "closest_bonds": ["adsorbate C (which had bonds to 1 C and 2 F) to surface Cu, 2.00 Å", "adsorbate C (which had bonds to 1 C and 2 F) to surface Cu, 2.00 Å"], "energy_from_the_same_zero_eV": -1.21}, {"binding": "No atom of it is within bonding distance of the surface, and it has no ordinary hydrogen bond.", "energy_from_the_same_zero_eV": -0.66}], "structure": {"about": "In Å, from the slab's nearest atom, with z along the outward normal.", "cell_ang": [[10.07, 0.0, 0.0], [0.0, 10.07, 0.0], [0.0, 0.0, 26.0]], "adsorbate": ["F -2.43 4.45 2.07", "C -2.17 3.05 1.91", "F -2.94 2.48 2.88", "C -0.71 2.90 2.23", "F -0.09 3.99 2.72", "C 0.01 1.74 2.27", "F 1.26 1.82 2.74", "C -0.38 0.35 1.89", "F 0.25 -0.52 2.74", "F -1.76 0.19 2.16"], "nearest_atoms_of_the_slab": ["Cu 0.00 0.00 0.00", "Cu -2.63 2.56 0.04", "Cu -2.57 5.14 -0.05", "Cu -0.03 2.60 0.05", "Cu -2.58 0.03 -0.04", "Cu -0.01 5.12 -0.09", "Cu 2.49 2.58 -0.08", "Cu -0.04 -2.48 -0.09", "Cu -5.10 5.09 -0.08", "Cu 2.51 0.05 -0.08", "Cu -5.11 2.58 -0.08", "Cu -2.56 -2.46 -0.10", "Cu -1.31 3.81 -1.78"]}}, "as_the_other_functionals_relaxed_it": {"rev-vdW-DF2": {"lattice_longer_by_percent": 1.3, "binding": "4 of its C are each bonded to 1 Cu of the surface.", "bond_from_its_C_to_Cu_ang": 1.99}, "vdW-DF2": {"lattice_longer_by_percent": 5.4, "binding": "2 of its C are each bonded to 1 Cu of the surface.", "bond_from_its_C_to_Cu_ang": 2.05}}, "orbital_levels_from_the_vacuum_eV": {"about": "An empty level within 1.2 eV of the vacuum is left out.", "r²SCAN+rVV10": {"free_adsorbate": {"highest_filled": -6.39, "lowest_empty": -1.8}}}, "runs_below": "They are those on the slab with its adsorbate, and any that ran out of memory. The references' had like inputs, and are left out with their warnings. The first steps were stopped after six on purpose, which the DFT code can call a failure.", "run_times": ["relaxations with a learned potential, and not DFT (74 atoms): 32 s on one shared H100.", "search for poses with the learned potential PET-MAD-S 1.6.0 and D3 (74 atoms): 1,643 s on 16 vCPUs (Intel Xeon).", "r²SCAN+rVV10 first steps from several poses in the DFT code, 2 runs (74 atoms): 618 to 2,327 s each on 8 vCPUs (AMD EPYC, Intel Xeon).", "r²SCAN+rVV10 relaxation (74 atoms): 146 s on 8 vCPUs (AMD EPYC).", "r²SCAN+rVV10 single point, 3 runs (74 atoms): 243 to 850 s each on 16 vCPUs (AMD EPYC, Intel Xeon).", "rev-vdW-DF2 relaxation (74 atoms): 148 s on 8 vCPUs (AMD EPYC).", "rev-vdW-DF2 single point (74 atoms): 115 s on 16 vCPUs (AMD EPYC).", "vdW-DF2 relaxation (74 atoms): 380 s on 8 vCPUs (AMD EPYC).", "vdW-DF2 single point (74 atoms): 173 s on 16 vCPUs (Intel Xeon)."]}